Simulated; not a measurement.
{"material": "amorphous SiO₂/largely crystalline HfO₂ with an oxide layer of 75% Ca and 25% Zr", "family": "dipole layers between amorphous silica and largely crystalline hafnia", "design": {"dopant": "Ca", "codopant": "Zr", "share": 25}, "added_cations_1e14_per_cm2": {"Ca": 5.44, "Zr": 1.81}, "method": "Learned potentials made this structure. NEP89 quenched the two films, and PET-MAD relaxed them, and then, with every mass set to 25 u, melted the middle of the stack at 5000 K, held it at 3200 K for 4.5 ps, cooled it to 1400 K in 9 ps and then to 100 K, and relaxed it. r²SCAN at 500 eV (PAW, Γ point, dipole correction) then relaxed it for up to 12 steps, towards 0.12 eV/Å. Atoms tagged 0 stayed where the potentials put them, and those tagged 2 moved as one body. The undoped stacks' and crystalline oxides' values were calculated beforehand in the DFT code, with the same PAW files. A threshold shift is the vacuum step of a blank, which is the same stack with a layer of HfO₂, less this stack's.", "check_against_measurements": "This method missed its check: for six elements, differences between mean shifts were 0.32 V off, where 0.25 was allowed and predicting no change gives 0.44. That supports a large change's direction, and not its size. The other quantities are unchecked. No measured shift was compared for Ca. No measured shift was compared for Zr.", "limits": "There is no silicon channel, gate metal or fixed charge, and the layer was put at the interface by hand. The potentials have no explicit long-range electrostatics. PET-MAD's energies favour large dipoles more than r²SCAN's do, so it probably exaggerates differences between layers. The slab's free faces can set its gap. The melt's height is fixed by an assumed volume for each oxide, which the added thickness mostly repeats.", "note": "This is one small glass. Its step scatters from glass to glass by 0.6 to 1.2 V, depending on the layer, so only the mean of many is a prediction. A state's shares are as the DFT code divides it among the atoms, and another division would give other shares.", "zero_of_the_shifts": "The blank only adds HfO₂ to HfO₂, which should shift nothing, yet its vacuum step lies 0.26 ± 0.05 V from that of the stack with no layer, for an unknown cause. So the zero of these shifts is unsure by about that much, and those from the blank were mostly more negative than the measured ones.", "threshold_shift_of_all_cells_V": {"mean": -0.646, "standard_error": 0.07, "cells": 127, "mean_from_the_stack_with_no_layer": -0.382}, "r2SCAN": {"vacuum_step_hafnia_less_silica_eV": -0.794, "slab_gap_eV": 4.437, "highest_filled_state_shares": {"Si": 0.03, "O": 0.94, "Hf": 0.01, "Ca": 0.01, "Zr": 0.02}, "lowest_empty_state_shares": {"Si": 0.01, "O": 0.41, "Hf": 0.56, "Ca": 0.01, "Zr": 0.01}, "threshold_shift_V": -0.686, "largest_force_left_eV_per_angstrom": 0.479, "dopants": {"Ca": {"effective_coordination_number": 4.28, "oxygen_bond_angstrom": 2.333, "share_of_its_oxygens_on_Si": 0.55, "share_of_its_oxygens_on_Hf": 0.45}, "Zr": {"effective_coordination_number": 4.96, "oxygen_bond_angstrom": 2.067, "share_of_its_oxygens_on_Si": 0.2, "share_of_its_oxygens_on_Hf": 0.6}}, "Si_O_Si_bridges": 43, "oxygens_on_one_Si": 10, "O_O_bonds": 0}, "structure_from_the_learned_potentials": {"cell_angstrom": [10.5, 10.5, 29.0], "elements": "Si O Si O O O O O O Si O O Si O O O Si O O O Si O O O Si O O O O O Si O Si Si Si Si Si Si O O O O O Si Si O O O Si O O Si O Si Si O O Si O Si O O O O Si O O O O O Si O O Hf O O O O O O O O Hf Hf O Hf O O Hf O O O O O O O O O Hf Hf Hf Hf Hf Hf Hf O Hf O O O O O Hf Hf Hf Hf O O O Hf O O O Hf O O O Hf O O O O O Hf Hf O O O O Hf O Hf O O O Ca Zr Ca Zr O Ca Ca Ca O O O O O Ca O O O", "tags": "001010011000010001111111000001010000111000110110110101100110010001101110211221221112112121212112221212111221111211212211222211222212122112121221111111111111111111", "positions_angstrom": [[4.132, 8.754, 6.023], [2.688, 8.373, 5.321], [7.203, 9.262, 13.641], [7.721, 10.191, 6.384], [9.961, 6.83, 11.666], [3.812, 10.216, 6.631], [1.936, 1.716, 6.142], [3.774, 2.888, 10.403], [7.634, 2.184, 16.211], [5.612, 3.394, 6.735], [0.353, 2.418, 8.231], [10.269, 0.332, 6.737], [8.254, 7.881, 8.558], [9.245, 3.011, 10.387], [8.756, 3.938, 7.994], [3.432, 5.638, 8.441], [9.342, 2.672, 8.825], [3.644, 0.296, 11.177], [2.121, 6.558, 12.27], [6.034, 4.546, 13.644], [8.132, 3.706, 16.428], [6.088, 4.039, 10.955], [9.397, 3.544, 13.016], [1.252, 6.307, 9.844], [0.407, 1.832, 6.693], [3.043, 1.366, 8.411], [9.001, 9.326, 8.541], [4.945, 4.82, 6.312], [0.233, 7.231, 5.643], [8.118, 8.564, 12.448], [9.237, 6.753, 6.081], [4.771, 6.158, 11.964], [8.638, 3.799, 6.367], [2.546, 6.866, 9.066], [3.883, 5.871, 6.886], [1.753, 7.31, 6.168], [0.819, 6.017, 11.367], [10.288, 4.241, 14.219], [5.513, 1.413, 9.784], [9.83, 2.774, 5.866], [2.514, 5.866, 5.991], [5.71, 3.415, 8.339], [0.681, 1.832, 11.803], [4.244, 10.039, 12.6], [7.04, 8.724, 6.165], [3.904, 3.165, 14.384], [3.604, 0.376, 13.816], [8.46, 1.379, 8.347], [5.39, 3.077, 9.88], [6.953, 8.072, 14.753], [4.424, 7.41, 6.911], [8.385, 7.23, 11.59], [5.634, 8.903, 5.361], [6.087, 5.155, 12.192], [10.252, 3.086, 11.676], [9.16, 6.843, 7.704], [8.917, 5.226, 5.653], [3.865, 1.292, 9.877], [7.967, 7.428, 10.042], [3.354, 1.25, 6.842], [6.888, 8.104, 7.687], [0.746, 4.424, 11.533], [7.098, 3.296, 6.07], [4.581, 2.198, 6.331], [8.854, 0.055, 7.497], [5.852, 9.915, 12.827], [7.1, 4.966, 16.246], [1.863, 7.658, 7.788], [7.442, 6.028, 12.077], [3.692, 8.517, 12.585], [3.556, 7.183, 11.715], [8.114, 7.74, 5.418], [9.112, 1.559, 23.624], [6.34, 1.285, 17.744], [7.937, 5.181, 20.048], [6.303, 1.557, 23.675], [9.113, 5.062, 23.622], [7.949, 8.632, 20.009], [1.373, 3.308, 21.863], [3.868, 8.558, 23.626], [5.124, 1.253, 16.149], [0.028, 5.047, 19.822], [1.152, 8.497, 17.914], [10.407, 10.306, 23.251], [0.094, 6.553, 17.82], [4.277, 3.229, 19.524], [3.863, 1.564, 23.62], [5.195, 5.094, 19.77], [7.74, 1.559, 22.152], [2.582, 6.978, 18.105], [3.904, 6.807, 21.666], [2.072, 1.294, 16.222], [9.119, 8.56, 23.625], [5.841, 3.305, 18.117], [2.152, 5.159, 16.256], [3.86, 5.062, 23.626], [6.302, 5.057, 23.676], [3.898, 3.315, 21.666], [6.704, 5.158, 18.416], [5.157, 6.808, 23.251], [6.66, 8.501, 18.423], [2.492, 5.06, 22.15], [9.54, 3.252, 19.608], [9.39, 6.747, 19.541], [3.997, 6.827, 19.537], [6.623, 3.309, 21.862], [10.41, 6.808, 23.247], [0.087, 1.516, 19.87], [7.838, 10.225, 17.859], [8.05, 1.609, 19.852], [0.074, 0.038, 17.878], [9.149, 3.307, 21.668], [1.516, 5.097, 18.248], [1.516, 1.49, 18.322], [7.74, 5.059, 22.151], [4.016, 10.127, 19.558], [9.152, 10.307, 21.667], [1.053, 5.059, 23.673], [5.471, 6.812, 17.855], [9.254, 10.415, 19.508], [1.053, 1.557, 23.679], [6.309, 8.56, 23.677], [6.626, 10.308, 21.859], [5.152, 3.309, 23.249], [5.276, 8.479, 19.873], [5.226, 1.338, 19.477], [6.628, 6.81, 21.865], [5.16, 10.307, 23.25], [1.376, 10.309, 21.863], [3.903, 10.305, 21.668], [10.415, 8.551, 19.5], [9.153, 6.81, 21.665], [3.027, 3.205, 17.949], [2.495, 8.56, 22.152], [2.489, 1.559, 22.152], [2.771, 1.472, 19.959], [2.731, 5.044, 19.928], [1.379, 6.81, 21.857], [8.001, 6.939, 18.006], [10.403, 3.307, 23.252], [3.644, 8.422, 15.532], [7.744, 8.559, 22.153], [1.059, 8.557, 23.674], [2.736, 8.555, 20.078], [2.667, 10.074, 17.955], [6.024, 2.325, 14.362], [2.615, 3.258, 15.756], [9.374, 0.197, 15.912], [3.668, 10.308, 16.01], [5.239, 9.888, 17.755], [2.582, 2.377, 12.646], [9.152, 6.818, 15.886], [5.512, 6.516, 15.339], [10.464, 5.84, 14.248], [0.367, 8.496, 16.062], [7.918, 0.022, 14.306], [3.441, 7.646, 10.16], [0.499, 3.235, 18.019], [1.818, 7.056, 14.873], [9.47, 3.966, 15.606], [8.437, 3.87, 18.01], [1.164, 3.378, 14.301]]}, "structure_after_r2SCAN": {"cell_angstrom": [10.5, 10.5, 29.0], "elements": "Si O Si O O O O O O Si O O Si O O O Si O O O Si O O O Si O O O O O Si O Si Si Si Si Si Si O O O O O Si Si O O O Si O O Si O Si Si O O Si O Si O O O O Si O O O O O Si O O Hf O O O O O O O O Hf Hf O Hf O O Hf O O O O O O O O O Hf Hf Hf Hf Hf Hf Hf O Hf O O O O O Hf Hf Hf Hf O O O Hf O O O Hf O O O Hf O O O O O Hf Hf O O O O Hf O Hf O O O Ca Zr Ca Zr O Ca Ca Ca O O O O O Ca O O O", "tags": "001010011000010001111111000001010000111000110110110101100110010001101110211221221112112121212112221212111221111211212211222211222212122112121221111111111111111111", "positions_angstrom": [[4.132, 8.754, 6.023], [2.688, 8.373, 5.321], [6.924, 9.268, 13.487], [7.721, 10.191, 6.384], [9.858, 6.8, 11.542], [3.812, 10.216, 6.631], [1.936, 1.716, 6.142], [3.659, 2.961, 10.333], [6.839, 2.484, 16.005], [5.612, 3.394, 6.735], [0.353, 2.418, 8.231], [10.269, 0.332, 6.737], [8.254, 7.881, 8.558], [9.144, 3.014, 10.357], [8.756, 3.938, 7.994], [3.432, 5.638, 8.441], [9.342, 2.672, 8.825], [3.47, 0.309, 11.052], [1.983, 6.522, 12.252], [5.939, 4.192, 13.378], [7.248, 4.036, 16.149], [5.874, 4.379, 10.749], [8.993, 3.864, 12.814], [1.243, 6.252, 9.801], [0.407, 1.832, 6.693], [3.043, 1.366, 8.411], [9.001, 9.326, 8.541], [4.945, 4.82, 6.312], [0.233, 7.231, 5.643], [8.041, 8.577, 12.463], [9.237, 6.753, 6.081], [4.657, 6.306, 12.25], [8.638, 3.799, 6.367], [2.546, 6.866, 9.066], [3.883, 5.871, 6.886], [1.753, 7.31, 6.168], [0.726, 5.992, 11.301], [9.672, 4.554, 14.142], [5.472, 1.537, 9.912], [9.83, 2.774, 5.866], [2.514, 5.866, 5.991], [5.71, 3.415, 8.339], [0.321, 1.882, 12.063], [4.048, 10.087, 12.481], [7.04, 8.724, 6.165], [3.308, 3.51, 14.147], [3.612, 0.595, 13.664], [8.46, 1.379, 8.347], [5.289, 3.199, 9.864], [6.552, 8.123, 14.596], [4.424, 7.41, 6.911], [8.286, 7.24, 11.586], [5.634, 8.903, 5.361], [5.957, 5.202, 12.183], [9.987, 3.166, 11.735], [9.16, 6.843, 7.704], [8.917, 5.226, 5.653], [3.833, 1.348, 9.865], [7.884, 7.442, 10.031], [3.354, 1.25, 6.842], [6.888, 8.104, 7.687], [0.642, 4.388, 11.506], [7.098, 3.296, 6.07], [4.581, 2.198, 6.331], [8.854, 0.055, 7.497], [5.631, 9.747, 12.527], [6.131, 5.229, 16.062], [1.863, 7.658, 7.788], [7.297, 6.105, 12.14], [3.316, 8.639, 12.562], [3.408, 7.226, 11.796], [8.114, 7.74, 5.418], [8.28, 1.845, 23.38], [5.67, 1.602, 17.643], [7.155, 5.447, 19.81], [5.471, 1.842, 23.43], [8.281, 5.347, 23.378], [7.154, 8.899, 19.796], [0.541, 3.594, 21.619], [3.036, 8.843, 23.381], [4.243, 1.739, 16.155], [-0.758, 5.324, 19.586], [0.448, 8.796, 17.8], [9.575, 10.592, 23.007], [-0.63, 6.86, 17.606], [3.515, 3.509, 19.334], [3.031, 1.85, 23.376], [4.396, 5.408, 19.554], [6.909, 1.844, 21.908], [1.852, 7.267, 17.837], [3.072, 7.093, 21.422], [1.352, 1.5, 15.958], [8.287, 8.845, 23.381], [5.107, 3.584, 18.021], [1.612, 5.371, 16.114], [3.028, 5.347, 23.382], [5.47, 5.343, 23.432], [3.066, 3.6, 21.422], [5.908, 5.457, 18.192], [4.325, 7.094, 23.007], [5.922, 8.796, 18.214], [1.66, 5.345, 21.906], [8.723, 3.567, 19.334], [8.61, 7.018, 19.308], [3.228, 7.122, 19.296], [5.791, 3.594, 21.618], [9.578, 7.094, 23.003], [-0.729, 1.828, 19.617], [7.114, 10.482, 17.679], [7.222, 1.915, 19.514], [-0.628, 0.284, 17.685], [8.317, 3.593, 21.424], [0.756, 5.366, 18.012], [0.748, 1.792, 18.118], [6.908, 5.344, 21.907], [3.259, 10.425, 19.351], [8.32, 10.592, 21.423], [0.222, 5.344, 23.429], [4.699, 7.134, 17.653], [8.489, 10.691, 19.256], [0.221, 1.843, 23.434], [5.478, 8.845, 23.433], [5.795, 10.593, 21.615], [4.321, 3.594, 23.005], [4.481, 8.78, 19.643], [4.448, 1.611, 19.318], [5.796, 7.095, 21.621], [4.328, 10.592, 23.006], [0.544, 10.594, 21.619], [3.071, 10.591, 21.424], [9.611, 8.831, 19.305], [8.321, 7.095, 21.421], [2.268, 3.403, 17.776], [1.664, 8.845, 21.907], [1.657, 1.844, 21.908], [1.964, 1.745, 19.755], [1.934, 5.332, 19.681], [0.547, 7.096, 21.613], [7.246, 7.228, 17.765], [9.571, 3.593, 23.007], [3.088, 8.72, 15.374], [6.913, 8.844, 21.908], [0.228, 8.842, 23.43], [1.898, 8.849, 19.811], [1.956, 10.373, 17.753], [5.324, 2.256, 14.209], [2.072, 3.469, 15.599], [9.252, 0.39, 15.482], [3.031, 10.619, 15.9], [4.538, 10.207, 17.524], [2.287, 2.692, 12.39], [8.477, 7.098, 15.655], [4.782, 6.966, 15.25], [9.972, 6.134, 14.15], [-0.197, 8.82, 15.868], [7.495, 0.076, 14.188], [3.422, 7.593, 10.204], [-0.277, 3.527, 17.763], [1.263, 7.301, 14.881], [8.536, 4.477, 15.313], [7.66, 4.228, 17.719], [0.448, 3.599, 14.403]]}, "run_times": ["melt and quench of 2 cells with the learned potential PET-MAD, 64 runs (162 atoms): 1,955 to 5,903 s each on 4 vCPUs (AMD EPYC, Intel Xeon).", "r²SCAN relaxation, 127 runs (162 atoms): 81 to 926 s each on 16 vCPUs (AMD EPYC, Intel Xeon).", "HSE06 single point, 4 runs (162 atoms): 489 to 983 s each on 16 vCPUs (AMD EPYC, Intel Xeon)."]}